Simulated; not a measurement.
{"step": "SiBr2Cl* → SiBr2* + Cl*", "face": "Mo₃Si(110)", "about": "Part of a network of reactions for the thermal atomic layer deposition of Mo3Si on itself. The slab was cut from the crystal at rev-vdW-DF2's lattice (a = 4.891 Å), and is 6.7 Å thick, with its lowest 44% of atoms held and Si outermost. In rev-vdW-DF2 it had the lowest surface energy of 15 endings of 5 low-index faces that aren't polar, each in its smallest cell, at chemical potentials midway between those of the film's equilibria with its two neighbouring solids. In rev-vdW-DF2's tests of this slab with Cl, CO and an adatom, a finer k-mesh than the energies' moved an energy of adsorption by up to 0.008 eV (0.5%), a wider cell (where the site was the same) by 0.005 eV (0.3%), and more held layers by 0.05 eV (3.1%), where the percentages are of those energies' mean size.", "method": "Plane-wave PAW DFT in our DFT code. rev-vdW-DF2 made the structures and vibrations, from starts that learned potentials proposed, and r²SCAN+rVV10, optB88-vdW and RPBE are single points on those structures. optB88-vdW is close kin to rev-vdW-DF2, so their agreement shows little, and RPBE has no dispersion, so it binds large fragments too weakly. A star marks what is adsorbed. Each fragment is alone in its cell on a clean face, where a film that grows is crowded and rough. Energies are electronic, with no zero-point energy unless they say so. The slab is Mo48Si24, with its lowest 32 atoms held, in a cell of 1.35 nm² by 22.5 Å, with a dipole correction. Its k-mesh is 2×2 shifted for structures and 3×3 shifted for energies, which are extrapolated from a Gaussian smearing of 0.2 eV. Each energy had a search for lower electronic states. rev-vdW-DF2's also tested for a magnet, and the other methods have spin only where it found one. Wavenumbers are with the slab held still, so by the reduced mass the stretch of a bond to one of its atoms is too low, by up to about half where that atom is much the lighter. Reactants and products are each at their lowest found, and apart, from runs that aren't among those timed here. Atoms count as bonded within 1.22 times the sum of their covalent radii plus 0.1 Å, and hollows of different stacking aren't told apart.", "search": "The learned potential PET-MAD began 18 scans and 40 guesses with the bonds half made, and refined the lowest, which it also tried at 24 other places. Another learned potential climbed from 32 copies of the lowest tops. DFT tried 2 of the lowest paths, and a lower one may exist. Moves between sites and conformers are taken to be faster than the step. One calculator jumped between all these structures, which is the likely cause of any warning on its trajectory's energy.", "known_errors": ["Against 15 barriers of small molecules on Ru, Rh, Ir and NiAl, derived from measurements (three are those of functionals that match molecular beams, one of them RPBE), the mean absolute error was 0.41 eV (46% of the mean size) in rev-vdW-DF2, 0.50 (55%) in r²SCAN+rVV10, 0.35 (39%) in optB88-vdW and 0.16 (18%) in RPBE. On average rev-vdW-DF2 put the 7 from the gas 0.56 eV (77%) too low, the 5 splittings on the surface 0.29 eV (31%) too low and the 3 recombinations 0.28 eV (22%) too high. In rev-vdW-DF2, 29 differences between them of over 0.2 eV (0.87 on average) were 58% off, and 86% had the right sign. So rev-vdW-DF2 missed our pass mark (0.2 eV and 25%, with differences under 50% off and 85% right in sign). RPBE met it. Trends between faces are barely tested. No measured case had a halogen, a precursor or a large ligand, or was on Mo or a silicide.", "A random 162 steps were searched again on PET-MAD alone, about three times as hard and from another seed. In rev-vdW-DF2 its top was over 0.1 eV lower (about 14% of a typical barrier) in 24, and that much higher in 11. Only 10 of the lower ones were converged saddles that lead to the products, and those were at most 0.5 eV lower.", "As a test of the program alone, VASP made r²SCAN+rVV10 single points on the same structures for 1099 steps of smaller fragments without spin. Its barriers differed from our DFT code's by a mean 0.004 eV (0.6% of their mean size), and by at most 0.03."], "outcome": "The top is a saddle that was converged on DFT's forces, with a negative curvature along its mode. DFT relaxations from its two sides gave the structures before and after it. Those could stop at 0.05 eV/Å, so either may be a shelf and no true minimum.", "top_above_the_reactants_eV": {"rev-vdW-DF2": 0.42, "r²SCAN+rVV10": 0.49, "optB88-vdW": 0.42, "RPBE": 0.44, "range": "0.07 eV, 16% of their mean size (0.07 eV without RPBE)"}, "reaction_energy_eV": {"rev-vdW-DF2": 0.18, "r²SCAN+rVV10": 0.15, "optB88-vdW": 0.2, "RPBE": 0.14, "range": "0.06 eV, 36% of their mean size (0.05 eV without RPBE)", "signs": "agree"}, "rates": {"about": "By transition-state theory, at kT/h over the highest in free energy of the top and the two sides, with no tunnelling, diffusion or count of equivalent paths. Where two fragments meet, a constant is per site, and is to be multiplied by both coverages. The adsorbate's atoms vibrate harmonically on a rigid slab, with imaginary modes and those under 50 cm⁻¹ raised to that, which understates the entropy of what is loosely bound.", "°C": [200, 300, 400], "forward": {"rev-vdW-DF2_zero_point_change_to_the_top_eV": -0.01, "rev-vdW-DF2_prefactor_over_the_top_at_300_°C_per_s": "4.2e+12", "log10_rate_constant_per_s": {"rev-vdW-DF2": [8.2, 9.0, 9.6], "r²SCAN+rVV10": [7.5, 8.4, 9.1], "optB88-vdW": [8.3, 9.1, 9.6], "RPBE": [8.1, 8.9, 9.5], "range": [0.8, 0.7, 0.5], "range_without_RPBE": [0.8, 0.7, 0.5]}}, "backward": {"rev-vdW-DF2_zero_point_change_to_the_top_eV": -0.01, "rev-vdW-DF2_prefactor_over_the_top_at_300_°C_per_s": "5.4e+12", "log10_rate_constant_per_s": {"rev-vdW-DF2": [10.2, 10.7, 11.0], "r²SCAN+rVV10": [9.3, 9.9, 10.3], "optB88-vdW": [10.6, 11.0, 11.2], "RPBE": [9.7, 10.2, 10.6], "range": [1.3, 1.1, 0.9], "range_without_RPBE": [1.3, 1.1, 0.9]}}}, "in_rev-vdW-DF2": {"apart": {"SiBr2Cl*": "Si to 1 Mo and 1 Si; Br to 1 Mo (×2)", "SiBr2*": "Br to 1 Mo; Si to 1 Mo and 1 Si", "Cl*": "Cl to 1 Mo and 1 Si"}, "along_the_path": {"before": {"eV_against_the_top_on_the_structures_mesh": -0.27, "parting_Cl1–Si2_Å": 2.23, "bonded": "Cl to 1 Mo; Si to 1 Mo and 1 Si; Br to 1 Mo"}, "top": {"eV_against_the_top_on_the_structures_mesh": 0.0, "parting_Cl1–Si2_Å": 3.07, "bonded": "Cl to 1 Mo; Si to 1 Mo and 1 Si; Br to 1 Mo"}, "after": {"eV_against_the_top_on_the_structures_mesh": -0.12, "parting_Cl1–Si2_Å": 4.04, "bonded": "Cl to 1 Mo; Si to 1 Mo and 1 Si; Br to 1 Mo"}}, "at_the_top": {"bonds_to_the_slab_Å": {"Cl1–Mo(s)": [2.5], "Si2–Mo(s)": [2.39], "Si2–Si(s)": [2.92], "Br4–Mo(s)": [2.86]}, "own_bonds_Å": {"Si2–Br3": 2.23, "Si2–Br4": 2.37}, "bader_charge_e": -0.64, "bader_charges_e": {"Cl1": -0.59, "Si2": 1.12, "Br3": -0.61, "Br4": -0.56}, "work_function_eV": {"clean": 4.7, "with_it": 4.99}, "d_band_centre_of_the_bonded_atoms_when_clean_eV": -0.28, "largest_move_of_a_slab_atom_Å": 0.17, "wavenumbers_cm-1": "89i 28 37 57 70 85 106 117 149 230 323 457", "structure_Å": "Cl1 0.00 0.00 2.03; Si2 -3.06 0.08 1.81; Br3 -3.40 -0.95 3.77; Br4 -3.50 2.34 2.35; Mo(s) 0.21 -0.29 -0.44; Mo(s) -2.95 -0.54 -0.50; Si(s) -5.35 0.30 0.02; Mo(s) -3.79 2.49 -0.49"}}, "run_times": ["a search for a fragment's poses with the learned potential PET-MAD (76 atoms): 447 s on 16 vCPUs (AMD EPYC).", "a search for a step's saddles with the learned potential PET-MAD (76 atoms): 476 s on 16 vCPUs (AMD EPYC).", "rev-vdW-DF2 search for a saddle and its ends in our DFT code, with the learned potential PET-MAD choosing the steps (76 atoms): 723 s on 16 vCPUs (AMD EPYC).", "rev-vdW-DF2 relaxation of a slab in our DFT code (72 atoms): 31 s on 16 vCPUs (AMD EPYC).", "rev-vdW-DF2 single point on a slab in our DFT code, with a search for lower electronic states, 3 runs (72 to 76 atoms): 19 to 368 s each on 16 vCPUs (AMD EPYC).", "r²SCAN+rVV10 single point on a slab in our DFT code, with a search for lower electronic states, 2 runs (72 to 76 atoms): 95 to 172 s each on 16 vCPUs (AMD EPYC).", "optB88-vdW single point on a slab in our DFT code, with a search for lower electronic states, 2 runs (72 to 76 atoms): 30 to 72 s each on 16 vCPUs (AMD EPYC).", "RPBE single point on a slab in our DFT code, with a search for lower electronic states, 2 runs (72 to 76 atoms): 39 to 53 s each on 16 vCPUs (AMD EPYC).", "searches for saddles and their ends with a learned potential, and not DFT (76 atoms): 20 s on one shared H100.", "rev-vdW-DF2 force constants of an adsorbate by finite differences in our DFT code (76 atoms): 470 s on 16 vCPUs (Intel Xeon)."]}